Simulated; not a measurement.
{"formula": "YWN3", "space_group": "Ama2", "property": "effective masses", "method": {"name": "r²SCAN without spin–orbit coupling or phonons, as the bare bands' conductivity masses, averaged over each edge's carriers at 300 K", "program": "Our DFT code and BoltzTraP2 26.3.1", "known_error": "In our tests against HSE06 with spin–orbit coupling, r²SCAN's mean masses were 8% off for the electrons of 12 semiconductors and 13% off for the holes of nine, which were mostly too light."}, "notes": ["A carrier's mass is the harmonic mean over directions.", "The distance to the next band is the least at one k-point, among the states within 0.1 eV of the edge.", "Values are capped at 50 mₑ. A heavier mass is only rough, and the interpolation's noise can make it far too light.", "Coordinates of k are in the reciprocal axes of the conventional cell.", "The remaining notes are on the crystal's structure and ground state.", "The gap in r²SCAN is typically 20 to 30% too narrow, by our tests."], "caution": "The crystal's structure or ground state is in some doubt; see the notes after the results.", "values": {"electron_mass_mₑ": 0.87, "electron_masses_by_direction_mₑ": {"along a": 0.53, "along c": 0.65, "along b": "over 50"}, "electron_density_of_states_mass_mₑ": 1.6, "effective_density_of_conduction_states_at_300_K_per_cm3": 5e+19, "conduction_bottom_at": "zone-boundary point k = (0, 1, 0)", "distance_to_the_next_conduction_band_eV": 1.16, "hole_mass_mₑ": 1.1, "hole_masses_by_direction_mₑ": {"along a": 0.39, "along b": 6.6, "along c": 9.1}, "hole_density_of_states_mass_mₑ": 3.6, "effective_density_of_valence_states_at_300_K_per_cm3": 1.7e+20, "valence_top_at": "near k = (0.31, 0.07, 0.02)", "distance_to_the_next_valence_band_eV": 0.36}, "structure": {"cell": {"a": 3.746, "b": 14.556, "c": 5.427}, "sites": [["Y", "4b", 0.25, 0.1704, 0], ["W", "4b", 0.25, 0.4117, 0.0486], ["N", "4b", 0.25, 0.0553, 0.6384], ["N", "4b", 0.25, 0.3033, 0.2284], ["N", "4b", 0.25, 0.3827, 0.7273]], "relaxed_in": "r²SCAN", "starting_structure": "a calculated one from the Materials Project"}, "ground_state": {"method": "r²SCAN", "program": "our DFT code", "energy_above_hull_meV_per_atom": 35, "magnetic_order": "none"}, "repeats": [{"of": "a calculation of effective masses", "report": ["Carrier masses, on the structure that our DFT code relaxed, by BoltzTraP2 on VASP's bands in r²SCAN without spin–orbit coupling, whose gap is 1.77 eV. They are averaged over the carriers in all of a band edge's valleys at 300 K, with one relaxation time. Below, k is in the reciprocal axes of the conventional cell.", "Electrons, whose edge lies at the zone-boundary point k = (0, 1, 0): 0.53 mₑ along a, 0.65 along c and 53 along b, with a harmonic mean of 0.87. Their density-of-states mass, with all bands and valleys, is 1.57 mₑ. At the edge's own wavevector, the next band lies 1.28 eV higher. Among the states within 0.1 eV of the edge, that vertical distance falls to about 1.16 eV.", "Holes, whose edge lies at a point near k = (0.31, 0.07, 0.02): 0.39 mₑ along a, 6.55 along b and 9.10 along c, with a harmonic mean of 1.06. Their density-of-states mass, with all bands and valleys, is 3.59 mₑ. At the edge's own wavevector, the next band lies 0.51 eV lower. Among the states within 0.1 eV of the edge, that vertical distance falls to about 0.36 eV.", "A mass over 50 mₑ is only rough, and the interpolation's noise can make it far too light.", "Each run chooses its own uniform k-mesh, which here has 384 points, so part of any difference from another run may be the mesh's."], "run_times": {"this_calculation": ["BoltzTraP2, band interpolation and Boltzmann transport (10 atoms, 3 bands, 777 irreducible k-points): 50 s on 4 vCPUs (AMD EPYC)."]}}], "notes_on_the_results": {"notes": ["Electrons, whose edge lies at the zone-boundary point k = (0, 1, 0): 0.53 mₑ along a, 0.65 along c and 59 along b, with a harmonic mean of 0.87. Their density-of-states mass, with all bands and valleys, is 1.59 mₑ. At the edge's own wavevector, the next band lies 1.28 eV higher. Among the states within 0.1 eV of the edge, that vertical distance falls to about 1.16 eV.", "The remaining notes are on the crystal's structure and ground state.", "The crystal lies 35 meV per atom above another structure of this formula, one from our own calculations in space group Pnma."]}, "run_times": {"this_property": ["Our DFT code, r²SCAN single point with band energies, 2 runs (10 atoms, 80 k-points): 11 s (bands at 1 k-point) and 16 s (bands at 79 k-points) on 4 vCPUs (AMD EPYC).", "Our DFT code, r²SCAN single point with band energies, 5 runs (10 atoms, 80 k-points): from 9 s (bands at 194 k-points) to 13 s (bands at 320 k-points) on 16 vCPUs (AMD EPYC), summing to 60 s.", "BoltzTraP2, band interpolation and Boltzmann transport (10 atoms, 3 bands, 777 irreducible k-points): 40 s on 4 vCPUs (AMD EPYC).", "Together these used 20 vCPU-minutes."]}}